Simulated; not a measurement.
{"formula": "BiSc(BO3)2", "space_group": "R-3", "property": "point defect", "of": {"defect": "Pm on Bi's site"}, "method": {"name": "r²SCAN supercell at one k-point, searched from several starting structures in PBEsol, corrected for its size, and set against HSE06's band edges, with the 4f electrons of Pm held in the core, as many as Pm³⁺ has", "program": "VASP 6.6.1, with our DFT code for the band edges and the permittivity, and pydefect 0.10.1 for the correction", "known_error": "This sort of defect wasn't checked systematically, but donors' levels deeper than 0.1 eV were 0.4 eV from measured ones on average, and anion vacancies' 0.6 eV; any level at which the 4f shell of Pm gains or loses an electron is missing, and so is any charge that needs one; formation energies were 0.5 eV off for Schottky and Frenkel pairs, nearly all in halides, and a like calculation of neutral oxygen vacancies was 0.8 eV off."}, "notes": ["Charges from +2 to −2 were calculated, in a supercell of 80 atoms whose images lie 9.9 Å apart. There, at one mean-value k-point, away from Γ, VASP relaxed 14 defect structures with PBEsol, and then, with r²SCAN, the best at each charge that the defect held. A relaxation stops, often at its first step in the second functional, once it is predicted to gain under 4 meV more in the first or 8 meV in the second, and that gain is counted. One that runs out of steps may have up to 50 meV left. The size correction (after Kumagai and Oba) uses a static permittivity of 19 to 22 by axis.", "The band edges are HSE06's, by our DFT code, 5.1 eV apart. Aligned by the mean electrostatic potential, HSE06's valence-band top lies 0.59 eV below r²SCAN's, and its conduction-band bottom 0.35 eV above r²SCAN's, whose gap is 4.18 eV with the supercell's settings. These values leave out spin–orbit coupling, which narrows the ground state's gap by 0.79 eV. Unless it is said below, a deep level stays put while those edges move, so its depth changes by that edge's shift.", "An electron that might trap itself beside it wasn't sought. Only the nearest neighbours are listed, so longer bonds may be left out.", "The remaining notes are on the crystal's structure and ground state.", "With spin–orbit coupling a gap in r²SCAN is usually too narrow, so it needn't be nearer the real one than the gap without."], "caution": "Some of these results are doubtful; see the notes after them.", "values": {"stable_charges": null, "transition_levels": null, "formation_energy_with_fermi_level_at_valence_band_top_eV": null, "formation_energy_with_fermi_level_in_mid_gap_eV": null}, "structure": {"cell": {"a": 4.949, "c": 16.133}, "sites": [["Bi", "3a", 0, 0, 0], ["Sc", "3b", 0, 0, 0.5], ["B", "6c", 0, 0, 0.2438], ["O", "18f", 0.0341, 0.2937, 0.2448]], "relaxed_in": "r²SCAN", "starting_structure": "a calculated one, made by putting other elements into a structure from the Materials Project or the Crystallography Open Database and relaxing it with the learned potential PET-OMat"}, "ground_state": {"method": "r²SCAN", "program": "our DFT code", "energy_above_hull_meV_per_atom": 0, "magnetic_order": "none"}, "notes_on_the_results": {"notes": ["The defect's levels aren't settled, since at a charge of −2 the whole cell rearranged. Started from the same rearrangement, the perfect supercell gains nothing that matters in PBEsol, so the rearrangement is the defect's own, and reaches too far for this cell.", "The study goes on without counting those runs of the defect, so none of the numbers below is settled. That leaves no calculated state at a charge of −2, though one there may be stable. It may lie far lower, so any formation energy below may be far too high, and any charge beyond those that were calculated is a guess. The states that are counted give no level in the gap.", "At a charge of 0, it has 6 O at 2.39 Å, where Bi had 6 O at 2.40 Å.", "Formation energy, not settled: 0.14 eV with the Fermi level in mid-gap (0.14 eV at the valence-band top and 0.14 eV at the conduction-band bottom), under the conditions of growth that favour the defect most, with chemical potentials, counted from the elements at 0 K, of −8.32 eV for Pm and −1.71 eV for Bi, in equilibrium with solid PmBO₃ (structure by analogy) and solid PmSc₃(BO₃)₄ (structure by analogy).", "At a charge of −2 at least one starting structure didn't settle, or rearranged the whole cell, and is left out. The 4f electrons of Pm are held in the core, so any band edge, level or trapping that they would bring is left out.", "These further numbers aren't settled. A state at a charge of −2 isn't counted, since the whole cell rearranged. If it is counted, then by r²SCAN's own states, at 0 and −2, (0/−2) lies 0.75 eV below the conduction-band bottom. At a charge of +1 the search for a trapped hole found one that is bound by 0.50 eV, but only 21% of it lies on its leading atom. The distortion that traps the hole costs 0.83 eV, so that its light would peak at 3.79 eV.", "The remaining notes are on the crystal's structure and ground state.", "Without spin–orbit coupling, a wide gap in r²SCAN of an oxide of Bi is typically within about 10% of the measured edge of absorption."]}, "run_times": {"this_property": ["Our DFT code, r²SCAN single point (10 atoms, 98 k-points): 6 s on 4 vCPUs (AMD EPYC).", "Our DFT code, HSE06 single point with band energies (10 atoms, 4×4×4 k-mesh, bands at 2 k-points): 20 s on 16 vCPUs (AMD EPYC).", "Our DFT code, r²SCAN single point with band energies (10 atoms, 196 k-points, bands at 4 k-points): 7 s on 4 vCPUs (AMD EPYC).", "Our DFT code, r²SCAN DFPT Γ-point phonons, permittivity and Born charges with their ground state (10 atoms, 98 k-points, further k-points of its own for the field's response): 19 s on 16 vCPUs (AMD EPYC).", "pydefect, finite-size charge corrections, 14 runs: 2 to 5 s each on 4 vCPUs (AMD EPYC), summing to 40 s.", "Its runs, timed or not, include those on the perfect crystal, and any on an element, but not those behind its hull of competing phases."]}}